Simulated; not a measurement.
{"material": "amorphous Ga₂₁Se₇₉", "family": "infrared chalcogenide glasses", "design": {"base": "Se", "second": "Ga", "second_percent": 21, "third": null, "third_percent": 0, "fourth": null, "fourth_percent": 0}, "nominal_atomic_percent": {"Ga": 21.0, "Se": 79.0}, "method": "One cell of this glass. A learned potential (a NEP) made a melt of about 100 atoms at 1400 K. The DFT code then cooled it on r²SCAN+rVV10's own forces, from 1200 to 300 K at 14 K/ps under 0.3 GPa, at Γ, with large-core PAW datasets, a cutoff of 300 eV, a smearing of 0.15 eV, steps of 10 fs and a loose convergence of the electrons. It then relaxed the atoms and the volume at 0 K, with its usual datasets. One cell's values scatter about the glass's. The load was chosen to bring six trial glasses near their measured densities when a learned potential cooled them. So fast a quench leaves more disorder than a real glass has, and the composition may really crystallise or unmix. The DFT code calculated the cells in r²SCAN+rVV10 at Γ, without spin. A cell counts as relaxed if no force is over 0.15 eV/Å. A learned potential proposes how the ions follow a strain or a field, and directions in which it slides are pinned. That can leave one cell's modulus a fifth too high. The moduli are Voigt's averages, an upper bound. Neighbours are counted within 0.4 Å of the sum of their covalent radii but not across four-membered rings, and their means are over the atoms. The mean bond length averages each kind of bond's median. The formation energy is from the elements' crystals, in the same build and at the same cutoff but on their own k-meshes, with no correction. The electrons' responses are plain r²SCAN's. ε∞ and the Born charges are by perturbation theory, on a shifted 2×2×2 mesh. The spectrum is the DFT code's, of independent electrons on a 2×2×2 mesh, with the empty bands raised by HSE06's shift. Tauc's line is fitted where α is 100,000 to 400,000 per cm. The index is at 1550 nm, from that spectrum alone. The index leaves out the defects' absorption, below the Tauc gap or under 0.25 eV in r²SCAN. From that cut up to the foot of the range of Tauc's fit, or to 0.2 eV above the cut if that is higher, ε₂ is capped by a curve of Tauc's form, (1 − cut/E)², which is scaled to meet the spectrum there, so that ε₂ falls to zero with no step. That shape is a choice. The cut, and the share of ε₂ that the cap keeps, are the whole glass's. A nearly gapless cell's index can be a fifth from the others'.", "check_against_measurements": "None of these values has been checked against measurements.", "atoms_in_the_cell": {"Ga": 20, "Se": 77}, "density_g_per_cm3": 4.417, "youngs_modulus_gpa": null, "mean_coordination": 2.619, "mean_bond_length_angstrom": 2.413, "formation_energy_ev_per_atom": -0.236, "refractive_index": 2.693, "tauc_gap_ev": 1.614, "bulk_modulus_gpa": null, "shear_modulus_gpa": null, "electronic_dielectric_constant": 7.323, "hse06_gap_between_levels_at_gamma_ev": 1.56, "failures": [], "structure_relaxed_by_dft": {"cubic_cell_side_angstrom": 14.112, "positions_angstrom": {"Ga": [[7.929, 5.001, 1.561], [10.704, 3.797, 2.539], [12.769, 9.827, 2.907], [3.795, 5.465, 0.697], [8.73, 11.582, 5.937], [7.267, 2.201, 3.037], [6.463, 6.914, 6.734], [2.463, 10.804, 3.801], [11.753, 12.01, 13.641], [3.428, 6.509, 8.374], [11.998, 2.553, 10.543], [11.643, 10.778, 7.378], [0.595, 4.638, 2.693], [13.57, 6.037, 9.984], [11.961, 4.37, 13.234], [8.766, 4.981, 4.692], [4.91, 9.569, 9.085], [2.127, 3.69, 12.309], [5.567, 13.068, 9.909], [0.515, 10.316, 6.314]], "Se": [[5.135, 2.663, 10.241], [9.587, 11.863, 2.651], [14.078, 8.057, 11.13], [10.827, 13.463, 10.635], [12.576, 9.508, 5.238], [13.736, 10.658, 8.476], [2.538, 1.865, 13.812], [5.345, 0.957, 2.435], [2.752, 3.835, 2.089], [6.592, 4.49, 3.595], [11.808, 2.838, 8.209], [4.013, 12.995, 8.129], [2.69, 8.767, 8.989], [11.011, 10.38, 1.315], [12.738, 5.461, 5.705], [0.535, 12.563, 1.218], [0.852, 10.328, 1.988], [2.893, 2.016, 5.111], [4.661, 0.522, 4.658], [10.02, 9.133, 8.068], [14.11, 11.939, 13.162], [2.255, 7.408, 11.341], [12.739, 7.414, 2.274], [6.466, 8.829, 5.248], [5.477, 4.172, 13.725], [8.606, 5.911, 6.816], [10.816, 8.136, 10.067], [11.092, 6.601, 13.217], [8.85, 2.708, 1.246], [10.804, 0.009, 0.103], [1.491, 12.42, 5.414], [11.332, 5.974, 9.225], [7.164, 5.824, 13.614], [13.961, 13.975, 4.682], [8.002, 1.57, 10.236], [4.413, 8.826, 13.88], [5.077, 6.089, 10.121], [1.154, 5.391, 8.285], [8.763, 9.354, 4.934], [8.357, 0.957, 4.981], [9.784, 6.097, 2.702], [0.863, 7.024, 2.796], [3.755, 11.095, 0.427], [8.147, 3.077, 8.292], [7.275, 9.777, 0.386], [10.385, 3.187, 4.817], [7.334, 12.923, 4.503], [6.51, 7.725, 9.147], [12.796, 3.588, 1.295], [1.364, 1.216, 3.511], [5.202, 11.124, 7.151], [8.299, 8.843, 12.463], [4.454, 11.384, 2.603], [6.854, 2.104, 6.671], [2.789, 0.215, 12.059], [13.879, 14.021, 8.415], [7.215, 8.579, 2.223], [4.429, 7.665, 1.737], [14.067, 2.206, 8.016], [13.966, 3.682, 4.75], [2.85, 3.148, 10.091], [2.552, 9.268, 5.585], [13.773, 4.01, 11.527], [5.438, 10.885, 11.102], [10.934, 11.258, 11.452], [4.365, 5.905, 6.294], [0.33, 6.81, 6.536], [12.974, 7.765, 13.94], [1.891, 5.851, 13.36], [10.687, 12.758, 6.554], [7.973, 10.854, 11.397], [7.523, 10.884, 7.967], [7.828, 13.494, 9.243], [5.067, 0.627, 11.676], [13.078, 0.139, 10.679], [10.385, 2.926, 12.187], [10.896, 13.774, 2.435]]}}, "notes_on_the_results": {"why_null": "Values of youngs_modulus_gpa, bulk_modulus_gpa and shear_modulus_gpa that aren't known to be sound are left out."}, "run_times": ["melt and quench on a learned NEP in LAMMPS, and an anneal on PET-MAD-S 1.6, of which only 4 hot melts are used here, 6 runs (97 to 104 atoms): 869 to 1,240 s each on 4 vCPUs (AMD EPYC, Intel Xeon).", "r²SCAN+rVV10 dynamics in the DFT code, for one of a quench's four stages, 16 runs (97 to 104 atoms): 179 to 266 s each on one H100.", "r²SCAN+rVV10 relaxation, 4 runs (97 to 104 atoms): 331 to 639 s each on 8 vCPUs (Intel Xeon).", "r²SCAN optical spectrum and HSE06 levels in the DFT code, 4 runs (97 to 104 atoms): 107 to 190 s each on 16 vCPUs (AMD EPYC).", "r²SCAN+rVV10 elastic constants in the DFT code, with the ions' moves proposed by the learned potential PET-MAD-S 1.6, 4 runs (97 to 104 atoms): 244 to 306 s each on 16 vCPUs (AMD EPYC, Intel Xeon).", "r²SCAN response to a field in the DFT code (97 atoms): 18 s on one H100.", "r²SCAN+rVV10 force constants in the DFT code, along moves proposed by the learned potential PET-MAD-S 1.6 (97 atoms): 214 s on 16 vCPUs (AMD EPYC)."]}